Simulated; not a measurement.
{"series": "Defects on O's site in Al2O3, at a charge of +1, as scatterers of heat", "what_changes": "the guest", "about": "These values are gathered from the members' own records, and the series may have further members that aren't given here. A pair of members is compared in the methods that have both. The methods disagree on it if two put it in opposite orders, each by more than any stated margin, and it's otherwise too close to tell if one is within that margin. Signs are counted likewise. A percentage is null where the mean size is within the margin. Agreement between methods doesn't show that they're right.", "quantities": [{"quantity": "the thermal resistivity that 1e20 defects per cm³ add at 300 K, in m K/kW", "methods_and_checks": ["Each value is from VASP's force constants in that method, our T-matrix for one defect, and phono3py's Boltzmann equation, with our own sum over the three lowest branches. HSE06 and PBEsol take part of their force constants from r²SCAN, so the three aren't independent. Scattering by free carriers is left out, and for dopants that give them the measured added resistivity is typically four times r²SCAN's. For other impurities r²SCAN's is typically off by a factor of 1.6, either way. Both missed our pass mark of 1.5. Defects nearly always lower the conductivity, so the tally of signs says little here."], "members": [{"member": "H", "r²SCAN": 2.54, "HSE06": 2.5, "PBEsol": 2.58}, {"member": "F", "r²SCAN": 1.84, "HSE06": 1.82, "PBEsol": 1.87}, {"member": "Cl", "r²SCAN": 4.08, "HSE06": 4.17, "PBEsol": 4.33}, {"member": "Br", "r²SCAN": 9.41, "HSE06": 9.57, "PBEsol": 9.77}], "agreement": {"all methods": {"on_each_member's_sign": {"agree": 4, "disagree": 0}, "on_each_pair's_order": {"agree": 6, "disagree": 0}}, "HSE06 against r²SCAN": {"on_each_member's_sign": {"agree": 4, "disagree": 0}, "on_each_pair's_order": {"agree": 6, "disagree": 0}, "mean_difference": 0.0475, "mean_absolute_difference_as_percent_of_the_mean_size": 1.7, "mean_absolute_difference_in_changes_between_members_as_percent_of_their_mean_size": 2.9}, "PBEsol against r²SCAN": {"on_each_member's_sign": {"agree": 4, "disagree": 0}, "on_each_pair's_order": {"agree": 6, "disagree": 0}, "mean_difference": 0.17, "mean_absolute_difference_as_percent_of_the_mean_size": 3.8, "mean_absolute_difference_in_changes_between_members_as_percent_of_their_mean_size": 4.9}}}, {"quantity": "the fall in the conductivity, as a mean over directions, at 300 K with 1e20 defects per cm³, in per cent", "methods_and_checks": ["Each value is from VASP's force constants in that method, our T-matrix for one defect, and phono3py's Boltzmann equation, with our own sum over the three lowest branches. HSE06 and PBEsol take part of their force constants from r²SCAN, so the three aren't independent. Scattering by free carriers is left out, and for dopants that give them the measured added resistivity is typically four times r²SCAN's. For other impurities r²SCAN's is typically off by a factor of 1.6, either way. Both missed our pass mark of 1.5. Defects nearly always lower the conductivity, so the tally of signs says little here."], "members": [{"member": "H", "r²SCAN": 9.0, "HSE06": 8.4, "PBEsol": 8.5}, {"member": "F", "r²SCAN": 6.7, "HSE06": 6.3, "PBEsol": 6.3}, {"member": "Cl", "r²SCAN": 13.7, "HSE06": 13.3, "PBEsol": 13.5}, {"member": "Br", "r²SCAN": 26.8, "HSE06": 26.0, "PBEsol": 26.0}], "agreement": {"margin": 1.0, "all methods": {"on_each_member's_sign": {"agree": 4, "disagree": 0}, "on_each_pair's_order": {"agree": 6, "disagree": 0}}, "HSE06 against r²SCAN": {"on_each_member's_sign": {"agree": 4, "disagree": 0}, "on_each_pair's_order": {"agree": 6, "disagree": 0}, "mean_difference": -0.55, "mean_absolute_difference_as_percent_of_the_mean_size": 3.9, "mean_absolute_difference_in_changes_between_members_as_percent_of_their_mean_size": 2.2}, "PBEsol against r²SCAN": {"on_each_member's_sign": {"agree": 4, "disagree": 0}, "on_each_pair's_order": {"agree": 6, "disagree": 0}, "mean_difference": -0.475, "mean_absolute_difference_as_percent_of_the_mean_size": 3.4, "mean_absolute_difference_in_changes_between_members_as_percent_of_their_mean_size": 2.9}}}, {"quantity": "the guest's mean stiffness against being moved alone, as a change in per cent from that of the atom that it replaces", "methods_and_checks": ["Each value is from VASP's force constants in that method, our T-matrix for one defect, and phono3py's Boltzmann equation, with our own sum over the three lowest branches. HSE06 and PBEsol take part of their force constants from r²SCAN, so the three aren't independent. Scattering by free carriers is left out, and for dopants that give them the measured added resistivity is typically four times r²SCAN's. For other impurities r²SCAN's is typically off by a factor of 1.6, either way. Both missed our pass mark of 1.5."], "members": [{"member": "H", "r²SCAN": -76.0, "HSE06": -75.0, "PBEsol": -76.0}, {"member": "F", "r²SCAN": -51.0, "HSE06": -51.0, "PBEsol": -51.0}, {"member": "Cl", "r²SCAN": 8.0, "HSE06": 6.0, "PBEsol": 7.0}, {"member": "Br", "r²SCAN": 29.0, "HSE06": 27.0, "PBEsol": 28.0}], "agreement": {"margin": 2.0, "all methods": {"on_each_member's_sign": {"agree": 4, "disagree": 0}, "on_each_pair's_order": {"agree": 6, "disagree": 0}}, "HSE06 against r²SCAN": {"on_each_member's_sign": {"agree": 4, "disagree": 0}, "on_each_pair's_order": {"agree": 6, "disagree": 0}, "mean_difference": -0.75, "mean_absolute_difference_as_percent_of_the_mean_size": 3.0, "mean_absolute_difference_in_changes_between_members_as_percent_of_their_mean_size": 2.9}, "PBEsol against r²SCAN": {"on_each_member's_sign": {"agree": 4, "disagree": 0}, "on_each_pair's_order": {"agree": 6, "disagree": 0}, "mean_difference": -0.5, "mean_absolute_difference_as_percent_of_the_mean_size": 1.2, "mean_absolute_difference_in_changes_between_members_as_percent_of_their_mean_size": 1.1}}}]}